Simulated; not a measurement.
{"formula": "ZrCoP", "space_group": "P2_1/m", "property": "relaxed structure and formation energy", "method": {"name": "r²SCAN", "program": "dft", "known_error": "On compounds other than oxides and halides in our tests, it missed measured formation enthalpies by 0.06 eV per atom and volumes by 1.6% on average. Its competing phases and elements may have used any of our builds. Put on one zero, their energies agreed within 0.13 meV per atom in nine of ten, but about one magnetic run in fifty ended in another state."}, "notes": ["A learned potential took the relaxation's first steps, and DFT finished it. No distortion of lower symmetry was looked for, except any that an order of spins or orbitals brings, so the crystal may be unstable against one.", "The hull is built from a list of measured and predicted phases of these elements, in the same method. Most of those were relaxed by a learned potential and then loosely by DFT, which in a few left the potential's cell as it was.", "In our tests the cohesive energies of 22 transition metals missed by 0.4 eV per atom on average, and a compound carries its elements' errors in proportion.", "The states at the Fermi level are averaged over about 0.1 eV.", "A label such as Zr1 counts that element's sites, in the structure's order.", "The formation energy is relative to ω-Zr (lower in r²SCAN than its usual form), ferromagnetic fcc Co (lower in r²SCAN than its usual form) and black P (measured enthalpies usually start from red P or else from white P, which lies higher).", "r²SCAN puts the magnetic metals Cr, Fe and Co too low in energy beside many of their compounds, so one that has been made can seem unstable, most of all where that element is among its competing phases. In our tests, the formation energies of CoSb, Co₂P, Zr₂Co, HfCo₂, FeGe, FeSi and Cr₃Si lay about 0.1 to 0.2 eV per atom above measured ones, but those of Pt's alloys with Cr or Fe (CrPt₃, FePt, FePt₃ and Fe₃Pt) lay about as far below."], "structure": {"cell": {"a": 6.236, "b": 3.706, "c": 10.763, "beta": 90.09}, "sites": [["Zr", "2e", 0.0185, 0.25, 0.1228], ["Zr", "2e", 0.1558, 0.25, 0.4234], ["Zr", "2e", 0.5204, 0.25, 0.2057], ["Co", "2e", 0.143, 0.25, 0.7048], ["Co", "2e", 0.5058, 0.25, 0.5893], ["Co", "2e", 0.64, 0.25, 0.9595], ["P", "2e", 0.2748, 0.25, 0.9266], ["P", "2e", 0.7229, 0.25, 0.4137], ["P", "2e", 0.7732, 0.25, 0.7482]], "relaxed_in": "r²SCAN", "before_relaxation": {"source": "a calculated one from the Alexandria database", "space_group": "P2_1/m", "cell": {"a": 6.279, "b": 3.722, "c": 10.837, "beta": 90.11}, "sites": [["Zr", "2e", 0.0201, 0.25, 0.1225], ["Zr", "2e", 0.1549, 0.25, 0.4226], ["Zr", "2e", 0.5211, 0.25, 0.2068], ["Co", "2e", 0.1427, 0.25, 0.7042], ["Co", "2e", 0.506, 0.25, 0.5892], ["Co", "2e", 0.6414, 0.25, 0.9597], ["P", "2e", 0.2744, 0.25, 0.9256], ["P", "2e", 0.7241, 0.25, 0.4141], ["P", "2e", 0.7725, 0.25, 0.7485]]}}, "values": {"formation_energy_eV_per_atom": -1.102, "energy_above_hull_meV_per_atom": 39, "cohesive_energy_eV_per_atom": 5.7, "band_gap_eV": 0.0, "states_at_fermi_level_per_eV_per_atom": 0.35, "unenhanced_sommerfeld_coefficient_mJ_per_K2_per_mol_of_atoms": 0.83, "density_g_per_cm3": 7.26, "volume_Å3_per_atom": 13.82, "magnetic_order": "none", "dimensions_of_bonding": 3, "is_polar": false, "nearest_neighbours_Å": {"Co–P": 2.28, "Zr–P": 2.57}, "neighbours": {"Zr1": "5 P (3 at 2.65 and 2 at 2.66 Å), 5 Co (2 at 2.81, 1 at 2.94 and 2 at 2.96 Å) and 5 Zr at 3.23 to 3.34 Å", "Zr2": "5 P (2 at 2.65, 2 at 2.66 and 1 at 2.70 Å), 6 Co at 2.81 to 3.03 Å and 4 Zr (2 at 3.15, 1 at 3.27 and 1 at 3.34 Å) [1 more P at 3.54 Å]", "Zr3": "5 P (1 at 2.57, 2 at 2.65 and 2 at 2.66 Å), 7 Co at 2.75 to 2.96 Å and 3 Zr (1 at 3.23, 1 at 3.25 and 1 at 3.27 Å) [1 more P at 3.37 Å]", "Co1": "4 P (1 at 2.35, 2 at 2.40 and 1 at 2.52 Å), 1 Co at 2.58 Å and 7 Zr at 2.81 to 3.03 Å [CoP₄ tetrahedron, angles 97 to 117°]", "Co2": "4 P (1 at 2.33, 2 at 2.34 and 1 at 2.39 Å), 3 Co (1 at 2.58 and 2 at 2.67 Å) and 5 Zr (2 at 2.81, 1 at 2.82 and 2 at 2.89 Å) [CoP₄ tetrahedron, angles 100 to 116°]", "Co3": "4 P (2 at 2.28, 1 at 2.30 and 1 at 2.42 Å), 2 Co at 2.69 Å and 6 Zr at 2.75 to 2.96 Å [CoP₄ tetrahedron, angles 101 to 115°]", "P1": "4 Co (2 at 2.28, 1 at 2.30 and 1 at 2.52 Å) and 5 Zr (1 at 2.65 and 4 at 2.66 Å)", "P2": "5 Co (1 at 2.33, 2 at 2.34 and 2 at 2.40 Å) and 4 Zr (1 at 2.57, 2 at 2.66 and 1 at 2.70 Å)", "P3": "3 Co (1 at 2.35, 1 at 2.39 and 1 at 2.42 Å) and 6 Zr at 2.65 Å"}, "lowest_mixture_of_other_formulas": [{"formula": "Zr2CoP2", "space_group": "P6_3/mmc", "share_of_atoms": 0.636, "formation_energy_eV_per_atom": -1.284, "structure_is_by_analogy": true}, {"formula": "Zr2Co4P3", "space_group": "P-62m", "share_of_atoms": 0.237, "formation_energy_eV_per_atom": -0.986, "structure_is_from": "the Materials Project"}, {"formula": "Zr6Co23", "space_group": "Fm-3m", "share_of_atoms": 0.127, "formation_energy_eV_per_atom": -0.195, "structure_is_from": "the Materials Project"}], "energy_above_that_mixture_meV_per_atom": -27}, "notes_on_the_results": {"notes": ["Through its 5 P, Zr1 shares edges with 7 Zr and 5 Co, and corners with 8 Zr (Zr–P–Zr 135 to 140°) and 8 Co. Through its 5 P, Zr2 shares edges with 6 Zr and 6 Co, and corners with 7 Zr (Zr–P–Zr 122 to 140°) and 9 Co. Through its 5 P, Zr3 shares edges with 5 Zr and 7 Co, and corners with 11 Zr (Zr–P–Zr 122 to 137°) and 5 Co. Through its 4 P, Co1 shares edges with 7 Zr and 1 Co, and corners with 5 Zr and 11 Co (Co–P–Co 101 to 145°). Through its 4 P, Co2 shares edges with 5 Zr and 3 Co, and corners with 8 Zr and 8 Co (Co–P–Co 105 to 145°). Through its 4 P, Co3 shares edges with 6 Zr and 2 Co, and corners with 9 Zr and 7 Co (Co–P–Co 108 to 126°).", "The crystal lies 39 meV per atom above another structure of this formula, one from the Materials Project in space group Pnma. That structure has a formation energy of −1.141 eV per atom and 13.8 Å³ per atom, and is listed with 12 atoms in its primitive cell. On its own mesh of k-points, that structure's gap is zero in r²SCAN. The Materials Project or the COD lists a sample in that space group.", "No lower state came from starting with parallel or opposed spins."]}, "run_times": {"relaxation_and_ground_state": ["The learned potential PET-OMat, first guess at the structure, which DFT may not use (18 atoms): 12 s on 4 vCPUs (AMD EPYC).", "r²SCAN single point (18 atoms, 40 k-points, spin-polarised): 40 s on 4 vCPUs (Intel Xeon).", "r²SCAN single point, 17 runs: from 4 s (18 atoms, 150 k-points, light settings) to 96 s (36 atoms, 72 k-points, spin-polarised, light settings) on 16 vCPUs, summing to 8.2 min.", "r²SCAN relaxation (18 atoms, 150 k-points, 5 steps): 9 s on 16 vCPUs (AMD EPYC).", "r²SCAN single point with band energies (18 atoms, 180 k-points, bands at 260 k-points): 12 s on 16 vCPUs (AMD EPYC).", "Together these used 2.3 vCPU-hours."]}}